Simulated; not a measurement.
{"formula": "PtIrS4", "space_group": "C2/m", "property": "orbital make-up of the electronic states", "method": {"name": "r²SCAN+rVV10, with Löwdin's projections of the states", "program": "our DFT code", "known_error": "In our tests on 61 crystals, our DFT code and VASP agreed within 0.05 eV on a centre and 1 point on a share nine times in ten, but another choice of orbitals often changes a share by 10 to 60% of itself, and typically moves a centre by 0.1 eV, or by 0.3 for an early metal's d and 0.7 for a metal's p."}, "notes": ["Our DFT code projects the states on free atoms' orbitals, made orthogonal by Löwdin's method, and our own script averages over energy, so counts and shares are approximate.", "A shell's centre is the mean energy of the middle 80% of its filled states, over all its element's atoms, and its marks are the means around their 10% and 90% points. Its count includes its share of the bonds, so a formally empty shell has one too.", "Energies are from the Fermi level, and states are counted down to −12 eV, or −17 for S 3p. A shell may have gaps between its marks, so its centre is a mean and needn't be a level. Weight in a distant band can pull a mark far out, and the centre too.", "Densities of states are of both spins, and are converged to about 5%, except beside narrow peaks and in dips. Those at the Fermi level are averaged over about 0.1 eV, so beside a steep edge they take in its tail.", "The rest of the states lies in shells that aren't named, such as most elements' outer s, or in no orbital, as between the atoms. Most metals' empty p shells aren't projected on, so their neighbours' counts and shares take in part of that weight.", "These states are calculated without spin–orbit coupling, which would split Ir 5d and Pt 5d."], "values": {"filled_shells": {"Pt 5d": {"electrons_per_atom": 8.2, "centre_eV": -4.23, "lower_mark_eV": -6.5, "upper_mark_eV": -1.8}, "Ir 5d": {"electrons_per_atom": 7.5, "centre_eV": -2.93, "lower_mark_eV": -6.0, "upper_mark_eV": -0.6}, "S 3p": {"electrons_per_atom": 4.3, "centre_eV": -3.87, "lower_mark_eV": -6.7, "upper_mark_eV": -0.9}}, "states_at_the_fermi_level_per_eV_per_atom": 0.35, "mean_states_per_eV_per_atom_in_ranges_from_the_fermi_level": {"−1.5 to 0 eV": 0.73, "−0.3 to 0 eV": 0.41, "0 to 0.3 eV": 0.33, "0 to 1.5 eV": 0.17}, "shares_at_the_fermi_level_percent": {"S 3p": 59, "Ir 5d": 29, "Pt 5d": 6, "the rest": 6}, "states_at_the_fermi_level_per_eV_per_atom_of_its_element": {"Pt 5d": 0.12, "Ir 5d": 0.62, "S 3p": 0.31}}, "structure": {"cell": {"a": 11.392, "b": 3.543, "c": 6.159, "beta": 122.69}, "sites": [["Pt", "2a", 0, 0, 0], ["Ir", "2d", 0, 0.5, 0.5], ["S", "4i", 0.1254, 0, 0.7889], ["S", "4i", 0.3745, 0, 0.7043]], "relaxed_in": "r²SCAN+rVV10", "starting_structure": "a calculated one from the Alexandria database"}, "ground_state": {"method": "r²SCAN+rVV10", "program": "our DFT code", "energy_above_hull_meV_per_atom": 64, "magnetic_order": "none"}, "notes_on_the_results": {"notes": ["Within 1.5 eV of the Fermi level the density of states, per eV and atom and averaged over about 0.1 eV, is highest (1.12) at −1.45 eV. Unaveraged, it is under 0.002, as in a gap or a very light band, from about +0.68 to +1.08 eV."]}, "run_times": {"this_property": ["Our DFT code, r²SCAN+rVV10 single point with density of states (6 atoms, 12×12×12 k-mesh, 21×21×21 k-mesh for the density of states): 57 s on 16 vCPUs (AMD EPYC)."]}}